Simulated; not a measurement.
{"formula": "BaZn2(PO4)2", "space_group": "P2_1/c", "property": "point defect", "of": {"defect": "Ba on Zn's site", "site": ["Zn", "4e", 0.4271, 0.0745, 0.7102]}, "method": {"name": "r²SCAN supercell at one k-point, searched from several starting structures in PBEsol, relaxed in VASP, given its energies by single points in our DFT code, corrected for its size, and set against HSE06's band edges", "program": "VASP 6.6.1 for the supercells' structures, with our DFT code for their energies, our DFT code for the band edges and the permittivity, and pydefect 0.10.1 for the correction", "known_error": "This sort of defect wasn't checked systematically, but donors' levels deeper than 0.1 eV were 0.4 eV from measured ones on average, and anion vacancies' 0.6 eV, and localised holes were up to 0.8 eV too deep; formation energies were 0.5 eV off for Schottky and Frenkel pairs, nearly all in halides, and a like calculation of neutral oxygen vacancies was 0.8 eV off. All those tests but the oxygen vacancies' had VASP's energies for the supercells, and not our DFT code's. The cells weren't relaxed again in our DFT code, which would usually change the energies only slightly. A capture's relaxation and emission peak are more sensitive to that."}, "notes": ["An electron that might trap itself beside it wasn't sought. Only the nearest neighbours are listed, so longer bonds may be left out. HSE06 often makes so wide a gap too narrow, by a few tenths of an eV or, in the widest, by over 2 eV, so levels may lie further from one edge or both than is given, and one just inside the true gap may be missed. The edges' error also passes into the formation energies of charged states, and of those with a shallow or localised carrier.", "The remaining notes are on the crystal's structure and ground state.", "The gap in r²SCAN is typically 20 to 30% too narrow, by our tests."], "caution": "Some of these results are doubtful; see the notes after them.", "structure": {"cell": {"a": 8.594, "b": 9.773, "c": 9.141, "beta": 91.41}, "sites": [["Ba", "4e", 0.2466, 0.0843, 0.1041], ["Zn", "4e", 0.085, 0.6814, 0.0586], ["Zn", "4e", 0.4271, 0.0745, 0.7102], ["P", "4e", 0.0578, 0.0888, 0.742], ["P", "4e", 0.4528, 0.7029, 0.0734], ["O", "4e", 0.0058, 0.0513, 0.3076], ["O", "4e", 0.045, 0.6328, 0.6294], ["O", "4e", 0.0521, 0.1921, 0.6159], ["O", "4e", 0.226, 0.0799, 0.8042], ["O", "4e", 0.297, 0.6528, 0.0096], ["O", "4e", 0.4216, 0.1933, 0.5443], ["O", "4e", 0.4446, 0.6462, 0.6237], ["O", "4e", 0.4947, 0.1111, 0.2962]], "relaxed_in": "r²SCAN", "starting_structure": "a measured one from the Crystallography Open Database"}, "values": {"host_band_gap_eV": 6.11, "stable_charges": [1, 0], "transition_levels": [{"charges": "+1/0", "above_valence_band_eV": 1.25, "below_conduction_band_eV": 4.87, "kind": "hole localised at the defect"}], "formation_energy_with_fermi_level_at_valence_band_top_eV": {"+1": 0.37, "0": 1.62}, "formation_energy_with_fermi_level_in_mid_gap_eV": 1.62, "growth_for_these_energies": {"favours_the_defect": "most", "chemical_potentials_from_elements_at_0_K_eV": {"Ba": -6.35, "Zn": -2.17}, "in_equilibrium_with": ["solid Ba₃(PO₄)₂ from the Materials Project"]}, "opposite_growth": {"chemical_potentials_from_elements_at_0_K_eV": {"Ba": -4.88, "Zn": 0.0}, "in_equilibrium_with": ["solid Zn₃(PO₄)₂ from the Materials Project"], "adds_to_formation_energy_eV": 0.7}, "unpaired_electrons": {"+1": 1, "0": 0}, "capture_of_a_carrier": {"charge_before": 1, "captures": "electron", "zero_phonon_line_eV": 4.87, "relaxation_energy_eV": 1.46, "mean_phonon_energy_meV": 70, "huang_rhys_factor": 20.8, "classical_barrier_to_nonradiative_capture_eV": 1.98, "emission_peak_if_radiative_eV": 3.41, "emission_width_at_300_K_eV": 0.81}}, "ground_state": {"method": "r²SCAN", "program": "our DFT code", "energy_above_hull_meV_per_atom": 0, "magnetic_order": "none"}, "notes_on_the_results": {"notes": ["Charges from +2 to −2 were calculated, in a supercell of 104 atoms whose images lie 12.4 Å apart. There, at one mean-value k-point, away from Γ, VASP relaxed 16 defect structures with PBEsol, and then, with r²SCAN, the best at each charge that the defect held. A relaxation stops, often at its first step in the second functional, once it is predicted to gain under 4 meV more in the first or 8 meV in the second, and that gain is counted. One that runs out of steps may have up to 50 meV left. The size correction (after Kumagai and Oba) uses a static permittivity of 6.7 to 7.2 by axis. Of two sites it is on the one that is lowest at a charge of 0, by 0.03 eV in PBEsol. Its other charges were started only there, and on another site its levels may differ.", "Aligned by the mean electrostatic potential, HSE06's valence-band top lies 0.90 eV below r²SCAN's, and its conduction-band bottom 0.41 eV above r²SCAN's, whose gap is 4.81 eV with the supercell's settings. Unless it is said below, a deep level stays put while those edges move, so its depth changes by that edge's shift.", "The formation energies and levels are from single points in our DFT code with r²SCAN, at the same k-point, on the structures that VASP relaxed: the perfect cell's and the defect's at a charge of 0, and also as the trapped hole distorts it. The elements' energies are our DFT code's too, as the chemical potentials are. The structures, the spins, the orbitals that decide which states count and the relaxation that follows a capture are VASP's. So are r²SCAN's own gap and band edges above, and the energy by which the perfect crystal traps a carrier, which therefore compares only roughly with the energies here. Any other structure's energy is VASP's, plus the two codes' difference at the nearest of those charges.", "At the level (+1/0) the hole is localised on a pair of O that were 2.48 Å apart. Its energy is taken from the orbital that it empties, in the distorted cell with that orbital filled, since r²SCAN would spread it out, and moves with the valence-band top from r²SCAN to HSE06.", "At a charge of 0, it has 8 O at 2.55 to 3.10 Å, where Zn had 4 O at 1.91 to 1.98 Å, and lies 0.4 Å off the site, and one O atom has moved 1.0 Å away from the defect's site. At a charge of +1 the defect has the localised hole. It is shared by two O, which close from 2.48 to 2.26 Å and hold 59% and 29% of its orbital.", "At a charge of +1 the defect can capture an electron from the conduction-band bottom, which frees 4.87 eV. The atoms then move, by 4.3 amu^½ Å in mass-weighted distance, and give 1.46 eV to phonons, so the emission peaks at 3.41 eV. Of that relaxation, 0.39 eV is the correction for the cell's size, mostly for the ions' polarisation beyond it. The motion and its forces are only those within the cell. By the forces that set off that motion, the phonons' mean energy is 70 meV, and so the Huang–Rhys factor is 21. That makes the band 0.75 eV wide at half its height in the cold, and 0.81 eV at 300 K. The two states' parabolas cross 2.0 eV up, which is the classical barrier to capture without light. Any error in HSE06's gap passes into these energies. Stiff modes rule the phonons' mean energy, so the Huang–Rhys factor is a lower bound. In our tests in GaN, this method's emission peaks were 0.15 to 0.9 eV too low.", "By this method a hole also traps itself in the perfect crystal, by 0.96 eV, so no more than the rest of its depth binds it to the defect.", "O₂ is taken as no richer than at 1000 K and 1 bar, and all else is at 0 K. The supercell's shape and volume were held, and the strain around this Ba reaches its images, so the formation energies may be too high or too low."]}, "run_times": {"this_property": ["Our DFT code, r²SCAN single point (52 atoms, 16 k-points): 14 s on 16 vCPUs (AMD EPYC).", "Our DFT code, r²SCAN single point, 3 runs (104 atoms, 1 k-point): 1.8 to 2.4 min each on 4 vCPUs (Intel Xeon), summing to 6.2 min.", "Our DFT code, HSE06 single point (52 atoms, 8 k-points): 2.9 min on 32 vCPUs (AMD EPYC).", "Our DFT code, r²SCAN single point with band energies (52 atoms, 36 k-points, bands at 4 k-points): 22 s on 16 vCPUs (AMD EPYC).", "Our DFT code, r²SCAN single point with band energies (52 atoms, 36 k-points, bands at 12 k-points): 2.1 min on 4 vCPUs (Intel Xeon).", "Our DFT code, r²SCAN DFPT Γ-point phonons, permittivity and Born charges with their ground state (52 atoms, 16 k-points, further k-points of its own for the field's response): 4.6 min on 16 vCPUs (AMD EPYC).", "pydefect, finite-size charge corrections, 22 runs: 2 to 4 s each on 4 vCPUs (AMD EPYC), summing to 54 s.", "Its runs, timed or not, include those on the perfect crystal, and any on an element, but not those behind its hull of competing phases."]}}